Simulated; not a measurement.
{"formula": "Bi14O20(SeO4)", "space_group": "P1", "property": "relaxed structure and formation energy", "method": {"name": "r²SCAN", "program": "dft", "known_error": "On oxides and halides in our tests, it missed measured formation enthalpies by 0.07 eV per atom and volumes by 1% on average. Its competing phases and elements may have used one too. Put on one zero, their energies agreed within 0.13 meV per atom in nine of ten, but about one magnetic run in fifty ended in another state."}, "notes": ["A learned potential took the relaxation's first steps, and DFT finished it. No distortion of lower symmetry was looked for, except any that an order of spins or orbitals brings, so the crystal may be unstable against one.", "The values with spin–orbit coupling rest on a further run, with no atom moved. All the others leave it out. In our tests on four compounds of Pb, formation energies lay 0.12 eV per atom below measured enthalpies on average without the coupling, and 0.03 below with it.", "The hull is built from a list of measured and predicted phases of these elements, in the same method. Most of those were relaxed by a learned potential and then loosely by DFT, which in a few left the potential's cell as it was.", "Without spin–orbit coupling, which lowers free atoms of Tl, Pb, Bi and Po, the cohesive energy is too high.", "A label such as Bi1 counts that element's sites, in the structure's order.", "The formation energy is relative to rhombohedral Bi, trigonal Se and O₂ molecules.", "Our list of phases has no other structure of this formula, so none was compared.", "With spin–orbit coupling a gap in r²SCAN is usually too narrow, so it needn't be nearer the real one than the gap without."], "caution": "Some of these results are doubtful; see the notes after them.", "structure": {"cell": {"a": 8.755, "b": 8.754, "c": 10.58, "alpha": 65.84, "beta": 65.64, "gamma": 89.68}, "sites": [["Bi", "1a", 0, 0, 0], ["Bi", "1a", 0.0261, 0.4923, 0.6618], ["Bi", "1a", 0.1148, 0.9327, 0.3511], ["Bi", "1a", 0.195, 0.4067, 0.9978], ["Bi", "1a", 0.2485, 0.8349, 0.6611], ["Bi", "1a", 0.3363, 0.3382, 0.3228], ["Bi", "1a", 0.4034, 0.8052, 0.0038], ["Bi", "1a", 0.5328, 0.7496, 0.3191], ["Bi", "1a", 0.5975, 0.2137, 0.9991], ["Bi", "1a", 0.6787, 0.7162, 0.6656], ["Bi", "1a", 0.7429, 0.1468, 0.3222], ["Bi", "1a", 0.8096, 0.6212, 0.9772], ["Bi", "1a", 0.9036, 0.0599, 0.6654], ["Bi", "1a", 0.9375, 0.5533, 0.3202], ["Se", "1a", 0.4727, 0.3047, 0.6339], ["O", "1a", 0.0068, 0.8783, 0.8196], ["O", "1a", 0.0722, 0.5804, 0.816], ["O", "1a", 0.0883, 0.3988, 0.4189], ["O", "1a", 0.1357, 0.7681, 0.1738], ["O", "1a", 0.1605, 0.0331, 0.5096], ["O", "1a", 0.2257, 0.7324, 0.5079], ["O", "1a", 0.2671, 0.2491, 0.6884], ["O", "1a", 0.2891, 0.2733, 0.1692], ["O", "1a", 0.349, 0.6495, 0.9065], ["O", "1a", 0.4697, 0.6052, 0.154], ["O", "1a", 0.4694, 0.9471, 0.1637], ["O", "1a", 0.4985, 0.4522, 0.6872], ["O", "1a", 0.5518, 0.1386, 0.7086], ["O", "1a", 0.5748, 0.387, 0.4425], ["O", "1a", 0.5854, 0.9028, 0.4181], ["O", "1a", 0.6457, 0.2768, 0.1508], ["O", "1a", 0.7072, 0.8192, 0.8223], ["O", "1a", 0.7678, 0.518, 0.8181], ["O", "1a", 0.7994, 0.7849, 0.1483], ["O", "1a", 0.8477, 0.1564, 0.9055], ["O", "1a", 0.8627, 0.9763, 0.5076], ["O", "1a", 0.9225, 0.6751, 0.5075], ["O", "1a", 0.9592, 0.0896, 0.1767], ["O", "1a", 0.9791, 0.4582, 0.1481]], "relaxed_in": "r²SCAN", "before_relaxation": {"source": "a guess, made by putting other elements into another crystal's structure, and relaxing or resizing it with learned potentials", "space_group": "P1", "cell": {"a": 8.778, "b": 8.792, "c": 10.58, "alpha": 65.64, "beta": 65.59, "gamma": 89.57}, "sites": [["Bi", "1a", 0, 0, 0], ["Bi", "1a", 0.0294, 0.4934, 0.6621], ["Bi", "1a", 0.1161, 0.9326, 0.3515], ["Bi", "1a", 0.1975, 0.4095, 0.9975], ["Bi", "1a", 0.2502, 0.8365, 0.6605], ["Bi", "1a", 0.3372, 0.337, 0.3248], ["Bi", "1a", 0.4047, 0.8047, 0.0043], ["Bi", "1a", 0.5339, 0.75, 0.3198], ["Bi", "1a", 0.5999, 0.2145, 0.9984], ["Bi", "1a", 0.6804, 0.7151, 0.6669], ["Bi", "1a", 0.7434, 0.1447, 0.3237], ["Bi", "1a", 0.8123, 0.6215, 0.9774], ["Bi", "1a", 0.9033, 0.0593, 0.6659], ["Bi", "1a", 0.9398, 0.5526, 0.3222], ["Se", "1a", 0.4765, 0.3061, 0.6348], ["O", "1a", 0.0076, 0.8784, 0.8199], ["O", "1a", 0.074, 0.5819, 0.8173], ["O", "1a", 0.0901, 0.3983, 0.4215], ["O", "1a", 0.1381, 0.7674, 0.174], ["O", "1a", 0.1611, 0.0344, 0.5084], ["O", "1a", 0.2275, 0.7351, 0.5067], ["O", "1a", 0.2716, 0.2472, 0.69], ["O", "1a", 0.2911, 0.2761, 0.1687], ["O", "1a", 0.352, 0.6519, 0.9041], ["O", "1a", 0.4685, 0.6034, 0.157], ["O", "1a", 0.473, 0.9486, 0.1617], ["O", "1a", 0.4988, 0.4551, 0.6871], ["O", "1a", 0.5583, 0.1425, 0.7101], ["O", "1a", 0.5791, 0.3888, 0.4426], ["O", "1a", 0.5848, 0.903, 0.4192], ["O", "1a", 0.6471, 0.2748, 0.1522], ["O", "1a", 0.7081, 0.8178, 0.8235], ["O", "1a", 0.7713, 0.5182, 0.8199], ["O", "1a", 0.799, 0.7855, 0.15], ["O", "1a", 0.8495, 0.1569, 0.9026], ["O", "1a", 0.8628, 0.9744, 0.5081], ["O", "1a", 0.9258, 0.6751, 0.5077], ["O", "1a", 0.9591, 0.0868, 0.1777], ["O", "1a", 0.9809, 0.4584, 0.1503]]}}, "values": {"formation_energy_eV_per_atom": -1.258, "energy_above_hull_meV_per_atom": 0, "cohesive_energy_eV_per_atom": 3.89, "band_gap_eV": 3.17, "gap_is_direct": true, "least_direct_gap_eV": 3.17, "density_g_per_cm3": 8.52, "volume_Å3_per_atom": 16.94, "magnetic_order": "none", "formation_energy_with_spin_orbit_eV_per_atom": -1.098, "band_gap_with_spin_orbit_eV": 2.83, "least_direct_gap_with_spin_orbit_eV": 2.83, "dimensions_of_bonding": 3, "is_polar": true, "nearest_neighbours_Å": {"Se–O": 1.65, "Bi–O": 2.09}, "neighbours": {"Bi1, Bi6, Bi8, Bi11 and Bi14": "6 O (3 at 2.09 to 2.22 and 3 at 2.52 to 3.00 Å) [more O from 3.40 Å]", "Bi2 and Bi13": "7 O (4 at 2.22 to 2.26 and 3 at 2.85 to 3.04 Å)", "Bi3": "8 O at 2.29 to 2.88 Å", "Bi4 and Bi9": "5 O (3 at 2.09 to 2.20 and 2 at 2.54 to 2.84 Å) [more O from 3.12 Å]", "Bi5": "6 O (4 at 2.21 to 2.24 and 2 at 2.86 to 2.93 Å)", "Bi7": "6 O (3 at 2.10 to 2.21, 2 at 2.52 to 2.70 and 1 at 3.03 Å)", "Bi10": "7 O (4 at 2.23 to 2.30 and 3 at 2.68 to 2.91 Å)", "Bi12": "8 O (4 at 2.32 to 2.36 and 4 at 2.71 to 2.80 Å)", "Se": "4 O (3 at 1.65 and 1 at 1.66 Å) [SeO₄ tetrahedron]", "O1, O2, O5, O6, O17, O18, O21 and O22": "4 Bi at 2.21 to 2.57 Å", "O3, O9, O15 and O20": "4 Bi (2 at 2.13 to 2.17 and 2 at 2.81 to 2.93 Å, the nearest two 134 to 136° apart)", "O4, O8, O10, O11, O16, O19, O23 and O24": "4 Bi (2 at 2.09 to 2.22 and 2 at 2.67 to 2.88 Å, the nearest two 132 to 134° apart)", "O7 and O13": "1 Se at 1.65 Å and 2 Bi at 2.98 to 3.04 Å", "O12": "1 Se at 1.66 Å and 1 Bi at 2.68 Å (Se–O–Bi 154°)", "O14": "1 Se at 1.65 Å and 4 Bi at 2.96 to 3.00 Å"}, "shortest_distances_of_other_pairs_Å": {"Bi–Bi": 3.58}, "lowest_mixture_of_other_formulas": [{"formula": "Bi2O3", "space_group": "P2_1/c", "share_of_atoms": 0.684, "formation_energy_eV_per_atom": -1.284, "structure_is_from": "the Materials Project"}, {"formula": "Bi10O12(SeO4)3", "space_group": "C2", "share_of_atoms": 0.316, "formation_energy_eV_per_atom": -1.18, "structure_is_by_analogy": true}], "energy_above_that_mixture_meV_per_atom": -7}, "notes_on_the_results": {"notes": ["The relaxed crystal is itself among the listed phases, one built by analogy with a form of Bi₁₄MoO₂₄.", "No moments survive from a start with parallel spins.", "The band gap is direct, at a point near k = (0.01, −0.01, 0.2). Here k is in the reciprocal axes of the conventional cell.", "Its band edges weren't searched for again with spin–orbit coupling, so its gap with that may be too wide.", "Without spin–orbit coupling, a wide gap in r²SCAN of an oxide of Bi is typically within about 10% of the measured edge of absorption."]}, "run_times": {"relaxation_and_ground_state": ["The learned potential PET-MAD, first guess at the structure, which DFT may not use (39 atoms): 14 s on 4 vCPUs (Intel Xeon).", "r²SCAN single point, 2 runs (39 atoms): 13 s (12 k-points) and 53 s (3×3×3 k-mesh, spin-polarised) on 16 vCPUs (AMD EPYC).", "r²SCAN relaxation, 2 runs (39 atoms): 64 s (72 k-points, 2 steps) and 2.1 min (3×3×3 k-mesh, 11 steps) on 16 vCPUs (AMD EPYC).", "r²SCAN single point with band energies, 2 runs (39 atoms, 3×3×3 k-mesh): 43 s (bands at 46 k-points) and 75 s (bands at 96 k-points) on 16 vCPUs (AMD EPYC).", "r²SCAN+SOC single point with band energies (39 atoms, 12 k-points, bands at 15 k-points): 80 s on 16 vCPUs (AMD EPYC).", "Together these used 2.0 vCPU-hours."]}}